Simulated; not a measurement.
{"formula": "MnNp2Cl8", "space_group": "C2/m", "property": "band gap", "method": {"name": "HSE06, without phonons or spin–orbit coupling", "program": "dft", "known_error": "We have no test on such magnets, and in our tests on four magnetic dioxides of actinides HSE06 missed the measured gap by 0.3 eV on average."}, "notes": ["Whether the gap is direct is judged in the zone of the magnetic cell, which is twice as large as the crystal's primitive cell and folds its bands.", "Excitations within a partly filled d shell can absorb light far below this gap.", "Spin–orbit coupling, which is left out, splits a partly filled f shell, and may change this gap markedly.", "The remaining notes are on the crystal's structure and ground state.", "A partly filled 5f shell has several states in r²SCAN, and a calculation can end in one that is up to 0.1 eV per atom above the lowest, with another gap and another ranking of the magnetic orders.", "The ground state's moments on neptunium are the spins alone, without the orbital moments that spin–orbit coupling brings. The real moments on neptunium, and their order, may be quite different, or they may vanish.", "r²SCAN puts the filled 5f levels of neptunium too high and the empty ones too low, so the real gap may be much wider than r²SCAN's, as it was by 1.5 to 2 eV in our tests of three dioxides.", "r²SCAN+U+rVV10 can choose the wrong magnetic order, or give one to a crystal that really has none."], "caution": "Some of these results are doubtful; see the notes after them.", "values": {"band_gap_eV": 3.36, "gap_type": "direct", "least_direct_gap_eV": 3.36, "band_gap_with_spin_orbit_eV": null, "sizes_of_the_largest_moments_within_atomic_spheres_μB": {"Mn": 4.5, "Np": 3.68}}, "structure": {"cell": {"a": 19.769, "b": 3.931, "c": 7.253, "beta": 94.21}, "sites": [["Mn", "2a", 0, 0, 0], ["Np", "4i", 0.3442, 0, 0.6761], ["Cl", "4i", 0.104, 0, 0.5313], ["Cl", "4i", 0.1285, 0, 0.0301], ["Cl", "4i", 0.2611, 0, 0.312], ["Cl", "4i", 0.4899, 0, 0.7716]], "relaxed_in": "r²SCAN+U+rVV10 (U = 1.7 eV on Mn)", "starting_structure": "a calculated one from the Alexandria database"}, "ground_state": {"method": "r²SCAN+U+rVV10", "program": "dft", "energy_above_hull_meV_per_atom": 48, "band_gap_eV": 1.79, "band_gap_with_spin_orbit_eV": 1.64, "magnetic_order": "antiferromagnetic", "kind_of_order_is_decided_in_this_method": false}, "notes_on_the_results": {"notes": ["HSE06's state is the lower of two that were found with the d or f orbitals filled differently, by 2 meV per atom.", "HSE06 with spin–orbit coupling isn't set up here for magnets. The change that the coupling makes in r²SCAN+U+rVV10 would leave a gap of 3.21 eV, but what it does to this partly filled shell there needn't hold in HSE06."]}, "run_times": {"this_property": ["HSE06 single point with band energies, 2 runs (22 atoms, 24 k-points, bands at 7 k-points, spin-polarised): 21 to 24 min each on 32 vCPUs (Intel Xeon).", "PBEsol+U single point, 2 runs (22 atoms, 5 k-points, spin-polarised): 31 to 97 s each on 4 vCPUs (Intel Xeon).", "PBEsol+U search for the lowest filling of the orbitals (22 atoms, 5 k-points, spin-polarised, light settings): 5.7 min on 4 vCPUs (Intel Xeon).", "Together these used 24 vCPU-hours."]}}